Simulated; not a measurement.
{"formula": "LiY5Mo2O12", "space_group": "Cm", "property": "refractive index and optical absorption", "method": {"name": "r²SCAN+U by independent particles, moved to HSE06's gap, without excitons, local fields, phonons or spin–orbit coupling", "program": "dft", "known_error": "We have no test on magnets, and in our tests on 54 other crystals with direct gaps over 1.2 eV, it missed the refractive index measured below the gap by 3% on average."}, "notes": ["In a magnet one shift for all transitions is crude, and those within an ion's own shell, which colour many such crystals, are missing.", "The onsets share the error of HSE06's gap. In our one test on a magnet of a 4d or 5d metal HSE06's gap was about 2 eV wider than the measured one, and in 44 magnetic insulators of 3d metals it missed by 0.7 eV on average.", "The remaining notes are on the crystal's structure and ground state.", "The gap in r²SCAN+U may be too narrow, but a U on Mo or W can also open a gap in a crystal that is really a metal.", "r²SCAN+U can choose the wrong magnetic order, or give one to a crystal that really has none."], "caution": "Some of these results are doubtful; see the notes after them.", "values": {"refractive_index_at_long_wavelengths": 2.14, "electronic_permittivity": 4.56, "refractive_index_at_589_nm": 2.22, "refractive_index_at_589_nm_by_polarisation": {"at 5° from c": 2.11, "at 45° from b": 2.26, "another way at 45° from b": 2.29}, "birefringence_at_long_wavelengths": 0.125, "birefringence_at_589_nm": 0.183, "abbe_number": null, "onset_of_direct_absorption_at_1_per_μm_eV": 1.94, "onset_above_band_gap_eV": 0.17, "onset_of_direct_absorption_at_10_per_μm_eV": 3.75, "direct_absorption_at_589_nm_per_μm": 0.4, "efficiency_of_an_ideal_solar_cell_0.5_μm_thick_by_direct_absorption_percent": 10.4}, "structure": {"cell": {"a": 12.374, "b": 5.803, "c": 7.472, "beta": 107.23}, "sites": [["Li", "2a", 0.002, 0, 0.0045], ["Y", "2a", 0.1529, 0, 0.7745], ["Y", "2a", 0.1648, 0, 0.3245], ["Y", "2a", 0.5376, 0, 0.4962], ["Y", "2a", 0.536, 0, 0.9649], ["Y", "2a", 0.8408, 0, 0.6315], ["Mo", "4b", 0.3421, 0.27, 0.1376], ["O", "2a", 0.3454, 0, 0.9566], ["O", "2a", 0.3476, 0, 0.331], ["O", "2a", 0.8408, 0, 0.3339], ["O", "2a", 0.846, 0, 0.9278], ["O", "4b", 0.0109, 0.247, 0.2072], ["O", "4b", 0.1764, 0.234, 0.0465], ["O", "4b", 0.1879, 0.2506, 0.5606], ["O", "4b", 0.4988, 0.2538, 0.7162]], "relaxed_in": "r²SCAN+U (U = 2.7 eV on Mo)", "starting_structure": "a calculated one from the Materials Project"}, "ground_state": {"method": "r²SCAN+U", "program": "dft", "energy_above_hull_meV_per_atom": 47, "magnetic_order": "antiferromagnetic"}, "notes_on_the_results": {"notes": ["Every transition is moved up by 0.16 eV, which makes the least direct gap 1.80 eV, as in HSE06. The band gap in HSE06 is 1.77 eV, and without phonons nothing is absorbed between the two.", "The transition across r²SCAN+U's least direct gap is weak: its Kane energy 2|p|²/m is 0.01 eV, as a mean over polarisations. The first transition at that point whose mean Kane energy is 1 eV or more lies 2.30 eV higher.", "Some polarisation reaches 1 per μm at 1.80 eV, but from 2.32 to 2.73 eV none does, and only at 3.61 eV do they all. The first polarisation lies along b and the last nearly perpendicular to the ab plane, 89° apart. In between, the strongest absorption falls back to 0.01 per μm, at 2.38 eV.", "Up to 9 eV, the mean ε₂, smoothed by 0.1 eV, has peaks of 2.8 at 4.0 eV and 2.1 at 4.7 eV.", "Light of 589 nm lies above the direct gap, so the index there is the real part of a complex one, which we haven't tested and which can change fast with the wavelength. The mean index rises by 0.0419 from 656 to 486 nm, for an Abbe number of 29.2, which doesn't count, since the crystal absorbs at or near those wavelengths.", "Sunlight (AM1.5G) offers 20.4 mA/cm² above the band gap of 1.77 eV, of which a film 500 nm thick on a mirror, with no reflection at its front, absorbs 7.8. With only the radiative loss of a perfect absorber with that gap, a film's efficiency would be 10.4%.", "A weaker band lies below the main absorption, and the onset at 1 per μm may be either's.", "HSE06 can hold up moments and open a false gap in a compound of a 4d or 5d metal that is really a metal, as many ruthenates and molybdates are.", "The remaining notes are on the crystal's structure and ground state.", "The crystal lies 47 meV per atom above another structure of this formula, one from the Materials Project in space group P-1.", "A U works against bonds between atoms of Mo or W, and favours moments in their place: in our tests with r²SCAN, it removed the pairs of MoO₂'s measured structure, and took the real La₂Mo₂O₇ from 9 to 67 meV per atom above the hull. This crystal has such bonds, so its energy above the hull is probably too high. Here such atoms have moments and lie near enough to bond, so those moments, the structure and any gap may be false."]}, "run_times": {"this_property": ["HSE06 single point with band energies, 2 runs (40 atoms, 18 k-points, bands at 6 k-points, spin-polarised): 3.6 to 4.9 min each on 32 vCPUs (Intel Xeon).", "PBEsol+U single point, 2 runs (40 atoms, 8 k-points, spin-polarised): 40 to 45 s each on 4 vCPUs (Intel Xeon).", "PBEsol+U search for the lowest filling of the orbitals (40 atoms, 8 k-points, spin-polarised, light settings): 5.2 min on 4 vCPUs (Intel Xeon).", "r²SCAN+U single point with independent-particle optics (40 atoms, 80 k-points, 341 bands, k·p interpolation between the k-points, spin-polarised): 6.8 min on 16 vCPUs (Intel Xeon).", "r²SCAN+U single point with independent-particle optics (40 atoms, 80 k-points, 1 k-point for the optics, 126 empty bands, spin-polarised): 3.9 min on 16 vCPUs (Intel Xeon).", "Together these used 7.8 vCPU-hours."]}}